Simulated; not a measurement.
{"fragment": "SiH4", "formula": "SiH4", "face": "NbSi₂(10-12)", "about": "Part of a network of reactions for the thermal atomic layer deposition of NbSi2 on itself. The slab was cut from the crystal at rev-vdW-DF2's lattice (a = 4.810, c = 6.607 Å), and is 7.6 Å thick, with its lowest 52% of atoms held and Si outermost. In rev-vdW-DF2 it had the lowest surface energy, by only 1 to 3%, of 24 endings of 6 low-index faces that aren't polar, each in its smallest cell, at chemical potentials midway between those of the film's equilibria with its two neighbouring solids. In rev-vdW-DF2's tests of this slab with Cl, CO and an adatom, a finer k-mesh than the energies' moved an energy of adsorption by up to 0.006 eV (0.5%), a wider cell (where the site was the same) by 0.01 eV (1.0%), and more held layers by 0.03 eV (2.5%), where the percentages are of those energies' mean size.", "method": "Plane-wave PAW DFT. rev-vdW-DF2 made the structures and vibrations, from starts that learned potentials proposed, and r²SCAN+rVV10, optB88-vdW and RPBE are single points on those structures. optB88-vdW is close kin to rev-vdW-DF2, so their agreement shows little, and RPBE has no dispersion, so it binds large fragments too weakly. A star marks what is adsorbed. Each fragment is alone in its cell on a clean face, where a film that grows is crowded and rough. Energies are electronic, with no zero-point energy unless they say so. The slab is Nb27Si60, with its lowest 45 atoms held, in a cell of 1.53 nm² by 22.5 Å, with a dipole correction. Its k-mesh is 2×2 shifted for structures and 3×3 shifted for energies, which are extrapolated from a Gaussian smearing of 0.2 eV. Each energy had a search for lower electronic states. rev-vdW-DF2's also tested for a magnet, and the other methods have spin only where it found one. Free molecules and solids were relaxed in rev-vdW-DF2 too, in cells and meshes of their own, and each method has one cutoff for them and the slab. Atoms count as bonded within 1.22 times the sum of their covalent radii plus 0.1 Å, and hollows of different stacking aren't told apart. Wavenumbers are with the slab held still, so by the reduced mass the stretch of a bond to one of its atoms is too low, by up to about half where that atom is much the lighter.", "search": "The learned potential PET-MAD relaxed 32 starts, which were made by bringing the free molecule down onto the face, and as that could put its centre on the slab, 24 more that were docked. It then tried 16 changes to the lowest. Another learned potential relaxed 96 more starts. DFT relaxed 2 of the proposed structures.", "known_errors": ["Against 9 binding energies of H, O and small molecules on Ru, Rh and Ir, derived from measurements, the mean absolute error was 0.33 eV (29% of the mean size) in rev-vdW-DF2, 0.49 (43%) in r²SCAN+rVV10, 0.33 (29%) in optB88-vdW and 0.29 (25%) in RPBE. In rev-vdW-DF2, all of them were too strong. RPBE's error is mostly that of NH₃ and two alkanes, which it binds too weakly or not at all. In rev-vdW-DF2, 7 differences between them of over 0.2 eV (0.61 on average) were 25% off, and 100% had the right sign. So rev-vdW-DF2 missed our pass mark (0.2 eV and 25%, with differences under 50% off and 85% right in sign). Trends between faces are barely tested. No measured case had a halogen, a precursor or a large ligand, or was on Mo or a compound.", "A random 75 early fragments were searched again, about three times as hard and from another seed. In rev-vdW-DF2 that found a state over 0.1 eV lower (3% of a mean formation energy) in 6 of them, by at most 0.8 eV. The larger ones among them had had about 50 to 65 starts on PET-MAD, where later ones have 112."], "adsorption_energy_eV": {"reaction": "SiH4(g) → SiH4*", "rev-vdW-DF2": -0.85, "r²SCAN+rVV10": -0.91, "optB88-vdW": -0.69, "RPBE": -0.22, "range": "0.69 eV, 103% of their mean size (0.22 eV without RPBE)", "signs": "agree"}, "desorption": {"about": "Whole, by detailed balance with an ideal gas, assuming that every collision sticks with no barrier, on 15 sites a nm². It may react sooner. The adsorbate's atoms vibrate harmonically on a rigid slab, with imaginary modes and those under 50 cm⁻¹ raised to that, which understates the entropy of what is loosely bound.", "°C": [200, 300, 400], "rev-vdW-DF2_zero_point_change_on_adsorbing_eV": 0.02, "free_energy_of_adsorption_at_10_Pa_eV": {"rev-vdW-DF2": [0.3, 0.54, 0.78], "r²SCAN+rVV10": [0.24, 0.48, 0.72], "optB88-vdW": [0.46, 0.7, 0.94]}, "log10_rate_constant_per_s": {"rev-vdW-DF2": [7.3, 8.8, 9.9], "r²SCAN+rVV10": [6.7, 8.3, 9.4], "optB88-vdW": [9.1, 10.3, 11.1], "range": [2.4, 2.0, 1.7]}, "unbound_at_this_structure_or_too_weakly_bound_for_a_rate_in": ["RPBE"]}, "in_rev-vdW-DF2": {"bonded": "Si to 2 Nb and 1 Si; H to 1 Nb (×2)", "bonds_to_the_slab_Å": {"Si1–Si(s)": [2.7], "Si1–Nb(s)": [2.71, 2.77], "H3–Nb(s)": [1.9], "H4–Nb(s)": [1.93]}, "own_bonds_Å": {"Si1–H2": 1.5, "Si1–H3": 1.71, "Si1–H4": 1.66, "Si1–H5": 1.5}, "bader_charge_e": -0.48, "bader_charges_e": {"Si1": 1.93, "H2": -0.65, "H3": -0.55, "H4": -0.58, "H5": -0.63}, "work_function_eV": {"clean": 4.98, "with_it": 4.87}, "d_band_centre_of_the_bonded_atoms_when_clean_eV": 0.62, "largest_move_of_a_slab_atom_Å": 0.14, "wavenumbers_cm-1": "142 151 252 417 448 545 688 735 880 1054 1247 1388 1451 2064 2091", "structure_Å": "Si1 0.00 0.00 1.33; H2 -1.23 -0.54 2.00; H3 -0.61 1.50 0.78; H4 0.94 -1.37 1.26; H5 0.84 0.64 2.40; Nb(s) -0.27 1.24 -1.07; Nb(s) 1.08 -1.61 -0.64; Si(s) 2.19 0.82 -0.03"}, "doubts": ["Some of these results are doubtful; see the notes after them."], "notes_on_the_results": {"doubts": ["In DFT 1 of its 2 starts didn't stay whole, and the lowest of those became SiH3* + H*, so this minimum may be a high and short-lived one, whose energy is no guide to how strongly the face binds it."]}, "run_times": ["a search for a fragment's poses with the learned potential PET-MAD (92 atoms): 183 s on 16 vCPUs (AMD EPYC).", "relaxations with a learned potential, and not DFT (92 atoms): 8 s on one shared H100.", "rev-vdW-DF2 relaxation of a slab, 3 runs (87 to 92 atoms): 33 to 172 s each on 16 vCPUs (AMD EPYC).", "rev-vdW-DF2 single point on a slab, with a search for lower electronic states, 3 runs (87 to 92 atoms): 16 to 177 s each on 16 vCPUs (AMD EPYC).", "r²SCAN+rVV10 single point on a slab, with a search for lower electronic states, 2 runs (87 to 92 atoms): 90 to 126 s each on 16 vCPUs (AMD EPYC).", "optB88-vdW single point on a slab, with a search for lower electronic states, 2 runs (87 to 92 atoms): 35 to 36 s each on 16 vCPUs (AMD EPYC).", "RPBE single point on a slab, with a search for lower electronic states, 2 runs (87 to 92 atoms): 24 to 31 s each on 16 vCPUs (AMD EPYC).", "rev-vdW-DF2 force constants of an adsorbate by finite differences in the DFT code (92 atoms): 289 s on 16 vCPUs (AMD EPYC)."]}